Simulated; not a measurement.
{"formula": "Mn3Sn", "space_group": "P6_3/mmc", "property": "dilute substitutional solute", "of": {"solute": "Sc"}, "method": {"name": "r²SCAN supercell, relaxed in a fixed cell and corrected for its strain", "program": "dft", "known_error": "In pure non-magnetic metals, plain r²SCAN missed 22 measured heats of solution by 0.13 eV on average and up to 0.5, 32 changes of volume by 0.6 Å³ and up to 3.8, with transition metals' the worst, and 18 bindings with a vacancy by 0.07 eV and up to 0.2, and all three heats at saturation were 0.3 to 0.7 eV too high; no compound was checked; no magnet was checked in this functional."}, "notes": ["Those differ slightly, which adds to the error of any difference between the runs, and can by itself fail a check.", "One atom of Sc took the place of one of Mn or Sn in an antiferromagnetic supercell of 64 atoms that repeats every 10.9 Å, and the atoms were relaxed in the fixed cell. Each of six unlike sites was calculated.", "No site between the atoms was calculated. Each relaxation kept its starting symmetry, so a lower form with less would have been missed. Zero-point motion and the entropy of vibrations are left out.", "The values leave out spin–orbit coupling.", "The remaining notes are on the crystal's structure and ground state.", "A real form can lie above another if it is made at high pressure or temperature. DFT can also misrank two forms, as r²SCAN puts rutile above anatase, and hcp Co above bcc.", "r²SCAN can give a metal moments that are too large, or that the real one lacks, and can choose the wrong order.", "r²SCAN's large moments on Mn made several metals' volumes over 5% too large in our tests."], "caution": "The crystal's structure or ground state is in some doubt; see the notes after the results.", "values": {"replaces": "Mn", "heat_of_solution_from_its_element_eV": -0.66, "chemical_potential_of_the_replaced_atom_for_that_heat_from_its_element_eV": 0.0, "heat_of_solution_at_saturation_eV": 0.61, "change_of_volume_Å3_per_solute_atom": 8.6, "solute_moment_μB": 0.3}, "structure": {"cell": {"a": 5.744, "c": 4.621}, "sites": [["Mn", "6h", 0.8381, 0.6762, 0.25], ["Sn", "2c", "1/3", "2/3", 0.25]], "relaxed_in": "r²SCAN", "starting_structure": "a measured one from the Crystallography Open Database"}, "ground_state": {"method": "r²SCAN", "program": "dft", "energy_above_hull_meV_per_atom": 17, "magnetic_order": "antiferromagnetic"}, "notes_on_the_results": {"notes": ["Its heat of solution on Mn is −0.66 eV, counted from hcp Sc (space group P6_3/mmc, ferromagnetic in r²SCAN, unlike the real metal; the moments lower it by about 40 meV per atom), so dissolving it gives off heat. That is for the growth of the host that favours the solute most, with a chemical potential, counted from the element at 0 K, of 0.00 eV for Mn, in equilibrium with solid Mn₃Sn₂ from the Materials Project. It would be −0.52 eV on Mn, −0.49 eV on Mn, −0.34 eV on Mn, −0.02 eV on Sn and 0.56 eV on Sn, in the growth that favours each. At saturation the heat on Mn is 0.61 eV, with chemical potentials, counted from the elements at 0 K, of −1.27 eV for Sc and 0.00 eV for Mn, in equilibrium with elemental Mn and solid ScMnSn (structure by analogy). The higher that is, the less dissolves.", "Relaxing moves the nearest atoms: 8 Mn by 0.05 Å outwards on average; 4 Sn by 0.06 Å outwards on average. By the cell's stress and the host's bulk modulus, each atom of Sc would swell the crystal by 8.6 Å³, or 52% of a mean atom's volume. For the fixed cell's strain, 0.01 eV has been taken off its energy there. The Sc has a moment of 0.31 μB. A real solute's may fluctuate or be screened, which this calculation can't show, and its size and heat depend on it.", "The remaining notes are on the crystal's structure and ground state.", "The crystal lies 17 meV per atom above another structure of this formula, one built by analogy with a form of Ni₃Sn, in space group Pm-3m.", "A non-collinear magnetic order, of which none was calculated, is likely to be lower.", "In its magnetic order, a distortion strains the crystal by up to 0.4% and shifts atoms by up to 0.04 Å, which is averaged out in the structure that is given."]}, "run_times": {"this_property": ["Choice of a supercell: 2 s on 16 vCPUs (Intel Xeon).", "r²SCAN single point, 18 runs (spin-polarised): from 63 s (64 atoms, 16 k-points) to 9.0 min (64 atoms, 189 k-points) on 16 vCPUs (AMD EPYC), summing to 59 min.", "r²SCAN relaxation in a fixed cell, 12 runs (64 atoms, 16 k-points, spin-polarised): from 91 s (4 steps) to 2.6 min (5 steps) on 16 vCPUs (AMD EPYC), summing to 24 min.", "r²SCAN single point, 3 runs (64 atoms, 16 k-points, spin-polarised): 4.7 to 5.9 min each on 16 vCPUs (AMD EPYC), summing to 16 min.", "Together these used 26 vCPU-hours.", "Its runs, timed or not, include those on the perfect crystal, but not any shared ones behind its elements' energies and its competing phases."]}}